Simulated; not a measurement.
{"title": "Al(CH₃)₃(g) → Al(CH₃)₂* + CH₃*, at the two atoms of one dimer (bare As and bare As) on GaAs(001)-β2(2×4)", "sort": "dissociative adsorption", "process": "epitaxy on GaAs from the vapour, or its doping, pretreatment or contamination", "equation": "Al(CH₃)₃(g) → Al(CH₃)₂* + CH₃*", "surface": "GaAs(001)-β2(2×4): two As dimers on top and one in a trench. It is clean. The site is the two atoms of one dimer (As and As), which are bare. That dimer is a top one. In the equation, * marks a group on the surface.", "molecules": ["trimethylaluminium"], "series": [{"series": "dissociative adsorption, as the face changes (reaction: Al(CH₃)₃(g) → Al(CH₃)₂* + CH₃*; crystal: GaAs; cover of the other sites: none)", "what_changes": "the face", "here": "(001)-β2(2×4), at the two atoms of one dimer (bare As and bare As)"}, {"series": "dissociative adsorption, as the reaction changes (crystal: GaAs; face: (001)-β2(2×4); cover of the other sites: none; at the two atoms of one dimer (bare As and bare As))", "what_changes": "the reaction", "here": "Al(CH₃)₃(g) → Al(CH₃)₂* + CH₃*"}, {"series": "dissociative adsorption, as the crystal changes (reaction: Al(CH₃)₃(g) → Al(CH₃)₂* + CH₃*; face: (001)-β2(2×4); cover of the other sites: none; at the two atoms of one dimer (bare As and bare As))", "what_changes": "the crystal", "here": "GaAs"}, {"series": "dissociative adsorption, as the site changes (reaction: Al(CH₃)₃(g) → Al(CH₃)₂* + CH₃*; crystal: GaAs; face: (001)-β2(2×4); cover of the other sites: none)", "what_changes": "the site", "here": "at the two atoms of one dimer (bare As and bare As)"}], "method": {"slab": "The slab has 7 atomic layers, and was built at the bulk's r²SCAN+rVV10 lattice constants. Its lowest two layers are held, as is the underside's ending of H on three dangling bonds in four. The top's reconstruction and cover were chosen, and weren't tested against others. For this record DFT relaxed all but the 56 held atoms of the slab's 124 (Ga₄₄As₅₆H₂₄), in a periodic cell of 15.97 by 15.97 Å at 90° (2.55 nm²) that is 27.5 Å high.", "dft": "Plane-wave PAW DFT in our DFT code, with a cutoff of 510 eV (around which the plane waves fade out), the single k-point (0.25, 0.25), Gaussian smearing of 0.02 eV and a dipole correction. Each gas is one molecule in a box, at the same cutoff. Structures were converged on r²SCAN+rVV10's own forces, to 0.03 eV/Å unless a doubt says otherwise, by our optimiser, in which a learned potential only chooses the next point. Each energy is then a single point with a search for lower electronic states, magnetic ones included. The values in HSE06-D3(BJ), rev-vdW-DF2 and RPBE are such single points on r²SCAN+rVV10's structures, and not those methods' own minima or saddles. RPBE has no dispersion term, so can put a state that dispersion binds, as it does a large adsorbed molecule, far too high.", "search": "Paths were searched with the potential PET-MAD (PET-MAD-S 1.6, learned from r²SCAN without spin), with D3(BJ) added. From 2 choices of reacting atoms it relaxed 112 poses with the bonds half made, tried to climb from 16 of them to saddles, and drove the bonds from 10 other starts, and found 10 paths, repeats included. 3 of the lowest paths were then tried in DFT. The record gives one that runs downhill from the gas if there is one, and otherwise the lowest, preferring those without side reactions. Each saddle has a negative curvature in DFT, and was followed down on both sides. A lower path, or another reaction altogether, may exist. Any barrier between the gas and the path's start wasn't searched for in DFT.", "zero_point_terms": "They are harmonic, from the vibrations of 19 atoms at and around the reacting bonds, with all the others held. Each is for r²SCAN+rVV10's own states, and needn't suit a method whose value is between others.", "warnings": "The optimiser's points go through the program's interface for dynamics, which can warn of a trajectory's energy whenever the search jumps to an unrelated structure. A real change of electronic state at a given structure shows against its single point, and is then listed as a doubt."}, "known_errors": ["This sort of step missed our check against measurements. Against 3 measured activation energies of hydrides' and HCl's sticking on Si(001) and Ge(001), with zero-point terms added and the lowest of our mechanisms for each, r²SCAN+rVV10 was off by 0.33 eV on average (98% of their mean size), and too low in each. On the same structures the error was 0.26 eV (77%) in HSE06-D3(BJ), 0.21 eV (62%) in rev-vdW-DF2, 0.19 eV (57%) in RPBE. An apparent activation energy of sticking is only a rough measure of the saddle's energy from the gas.", "In 94 random steps of this kind, a second search with two to four times the tries found a path more than 0.1 eV lower, or one with no barrier, in 6, where barriers averaged 1.0 eV. Six slower ones hadn't ended, and neither search can find a mechanism that wasn't among its routes.", "On our structures, mostly of non-metals, VASP's single points repeated 133 of r²SCAN+rVV10's barriers to 0.008 eV on average (1% of their mean size), and 159 reaction energies to 0.012 eV (1%). A finer k-mesh moved such values by under 0.01 eV on average (under 1%), and by 0.17 eV at most.", "Energies are electronic ones, extrapolated to no smearing, with no zero-point, thermal or entropy terms and no spin–orbit coupling. They hold for this slab and coverage, and the slab's size wasn't varied for this case."], "doubts": ["Some of these results are doubtful; see the notes after them."], "reacting_bonds": {"site_and_mechanism": "Al(CH₃)₂ goes to a surface As atom and CH₃ to the other", "bonds_to_form": ["Al125–As4", "C126–As6"], "bonds_to_break": ["Al125–C126"], "bonds_free_to_break_or_stay": ["As4–As6"]}, "outcome": "One saddle was found on the path.", "values": [{"quantity": "barrier", "definition": "The energy of the saddle less that of the adsorbed complex. The path itself starts 0.45 eV above the latter, and no barrier between those two was calculated.", "eV": {"r²SCAN+rVV10": 1.84, "HSE06-D3(BJ)": 1.9, "rev-vdW-DF2": 1.62, "RPBE": 1.6}, "agreement": "The slab's 3 methods with dispersion span 0.28 eV, or 15% of r²SCAN+rVV10's value.", "zero_point_term_to_add_eV": {"r²SCAN+rVV10": -0.01}}, {"quantity": "saddle's energy from the gas", "definition": "The energy of the saddle less that of the reactants apart. It's negative where the saddle lies below the gas's level.", "eV": {"r²SCAN+rVV10": 0.65, "HSE06-D3(BJ)": 0.55, "rev-vdW-DF2": 0.76, "RPBE": 1.54}, "agreement": "The slab's 3 methods with dispersion agree on the sign, and span 0.21 eV, or 32% of r²SCAN+rVV10's value. RPBE, without dispersion, has the same sign as r²SCAN+rVV10.", "zero_point_term_to_add_eV": {"r²SCAN+rVV10": 0.06}}, {"quantity": "reverse barrier", "definition": "The energy of the saddle less that of the path's end.", "eV": {"r²SCAN+rVV10": 1.96, "HSE06-D3(BJ)": 2.09, "rev-vdW-DF2": 1.78, "RPBE": 1.79}, "agreement": "The slab's 3 methods with dispersion span 0.31 eV, or 16% of r²SCAN+rVV10's value.", "zero_point_term_to_add_eV": {"r²SCAN+rVV10": -0.04}}, {"quantity": "adsorption energy", "definition": "The energy of the adsorbed complex less that of the reactants apart. It's negative where the gas binds, before it reacts. Only places near the reacting sites were searched.", "eV": {"r²SCAN+rVV10": -1.19, "HSE06-D3(BJ)": -1.35, "rev-vdW-DF2": -0.87, "RPBE": -0.07}, "agreement": "The slab's 3 methods with dispersion agree on the sign, and span 0.48 eV, or 40% of r²SCAN+rVV10's value. RPBE, without dispersion, has the same sign as r²SCAN+rVV10.", "zero_point_term_to_add_eV": {"r²SCAN+rVV10": 0.07}}, {"quantity": "reaction energy", "definition": "The energy of the path's end less that of the reactants apart. It's negative where the step releases energy. The product is the minimum in which this path ends, and may not be the lowest.", "eV": {"r²SCAN+rVV10": -1.31, "HSE06-D3(BJ)": -1.55, "rev-vdW-DF2": -1.03, "RPBE": -0.26}, "agreement": "The slab's 3 methods with dispersion agree on the sign, and span 0.52 eV, or 40% of r²SCAN+rVV10's value. RPBE, without dispersion, has the same sign as r²SCAN+rVV10.", "zero_point_term_to_add_eV": {"r²SCAN+rVV10": 0.09}}], "rate_constants": {"about": "log₁₀ of rates in s⁻¹ over one saddle at one site, by harmonic transition-state theory. Each takes its method's energies, and r²SCAN+rVV10's quantum vibrations of the atoms that the zero-point terms cover, with those under 50 cm⁻¹ raised to that. The spread is that of the methods with dispersion. It isn't the whole error, since tunnelling, other paths, anharmonic motion and the other atoms' entropy are left out. None is given where a barrier is too low for the theory, or from a molecule that the method binds by under 3kT. They haven't been checked against measurements, and aren't rates of growth or etching.", "tables": [{"of": "From the gas over the saddle. It's for a free site and an ideal gas at 1 Torr, and holds while adsorbed molecules mostly desorb again. None is given where they would mostly fill the site.", "rates": [{"celsius": 400, "log10_per_second": {"r²SCAN+rVV10": -5.0, "HSE06-D3(BJ)": -4.2, "rev-vdW-DF2": -5.8, "RPBE": -11.6}, "spread_in_decades": 1.6}, {"celsius": 550, "log10_per_second": {"r²SCAN+rVV10": -4.0, "HSE06-D3(BJ)": -3.3, "rev-vdW-DF2": -4.6, "RPBE": -9.3}, "spread_in_decades": 1.3}, {"celsius": 700, "log10_per_second": {"r²SCAN+rVV10": -3.2, "HSE06-D3(BJ)": -2.6, "rev-vdW-DF2": -3.7, "RPBE": -7.7}, "spread_in_decades": 1.1}]}, {"of": "From the adsorbed complex over the saddle. The molecule can desorb instead, so this doesn't rank gases by how readily they react.", "rates": [{"celsius": 400, "log10_per_second": {"r²SCAN+rVV10": -0.3, "HSE06-D3(BJ)": -0.8, "rev-vdW-DF2": 1.3, "RPBE": null}, "spread_in_decades": 2.1}, {"celsius": 550, "log10_per_second": {"r²SCAN+rVV10": 2.2, "HSE06-D3(BJ)": 1.8, "rev-vdW-DF2": 3.5, "RPBE": null}, "spread_in_decades": 1.7}, {"celsius": 700, "log10_per_second": {"r²SCAN+rVV10": 3.9, "HSE06-D3(BJ)": 3.6, "rev-vdW-DF2": 5.0, "RPBE": null}, "spread_in_decades": 1.4}]}, {"of": "Backwards from the path's end over the saddle.", "rates": [{"celsius": 400, "log10_per_second": {"r²SCAN+rVV10": -1.5, "HSE06-D3(BJ)": -2.5, "rev-vdW-DF2": -0.2, "RPBE": -0.3}, "spread_in_decades": 2.3}, {"celsius": 550, "log10_per_second": {"r²SCAN+rVV10": 1.1, "HSE06-D3(BJ)": 0.3, "rev-vdW-DF2": 2.2, "RPBE": 2.2}, "spread_in_decades": 1.9}, {"celsius": 700, "log10_per_second": {"r²SCAN+rVV10": 3.0, "HSE06-D3(BJ)": 2.3, "rev-vdW-DF2": 3.9, "RPBE": 3.9}, "spread_in_decades": 1.6}]}]}, "states": {"about": "All of these are r²SCAN+rVV10's, unless a key names another method. An atom's number is its place in the cell, and a bonded neighbour is any atom within about 1.3 times the sum of the covalent radii, which at a saddle can be a mere contact. Energies count from the surface before the step, with any arriving gas far away. An imaginary wavenumber is from DFT's curvature along a direction that the optimiser's model gave, so its size is a lower limit. Bader's charges are left out where their basins were doubtful, and on a slab with covalent bonds between like atoms, where their signs can mislead. Löwdin's are on another scale, and are too positive by the electrons that their orbitals miss, as their mean shows. A slab's gap and edges are those of the whole thin slab at its k-points, surface states and underside included, so they aren't the material's own. Those points omit Γ, so they can overstate even the slab's gap, and serve only to compare states. Where a molecule has no bound empty level, its LUMO is a state of its box. The dipole is the whole cell's, and is positive where its positive end is on top.", "in_order": [{"state": "the surface before the step", "is": "a minimum", "lengths_Å": {"As4–As6": 2.51}, "bonded_neighbours_Å": {"As4": "Ga14 2.39, Ga13 2.52, As6 2.51", "As6": "Ga17 2.39, Ga16 2.52, As4 2.51"}, "loewdin_charges_e": {"As4": -0.03, "As6": -0.03, "mean of all atoms": 0.03}, "gap_eV": {"r²SCAN+rVV10": 1.57, "HSE06-D3(BJ)": 2.01}, "band_edges_from_the_vacuum_eV": {"r²SCAN+rVV10": {"highest_filled": -5.35, "lowest_empty": -3.77}, "HSE06-D3(BJ)": {"highest_filled": -5.56, "lowest_empty": -3.55}}, "dipole_e_Å": -0.84}, {"state": "the arriving gas", "is": "a molecule of AlC₃H₉", "lengths_Å": {"Al125–C126": 1.95}, "bonded_neighbours_Å": {"Al125": "C134 1.95, C130 1.95, C126 1.95", "C126": "H128 1.09, H129 1.09, H127 1.10, Al125 1.95"}, "loewdin_charges_e": {"Al125": 1.21, "C126": -0.89, "mean of all atoms": 0.03}, "homo_lumo_gap_eV": {"r²SCAN+rVV10": 5.76, "HSE06-D3(BJ)": 6.41}}, {"state": "the adsorbed complex", "is": "a minimum off the path, the lowest that was found with the gas whole, which may lie at another site", "energy_eV": -1.19, "lengths_Å": {"Al125–C126": 1.95, "Al125–As4": 2.51, "C134–Ga14": 2.1}, "bonded_neighbours_Å": {"As4": "As6 2.49, Ga14 2.50, Ga13 2.52, Al125 2.51", "Ga14": "C134 2.10, As31 2.42, As4 2.50, As27 2.50, Al125 2.77", "Al125": "C130 1.95, C126 1.95, C134 2.32, As4 2.51, Ga14 2.77", "C126": "H128 1.09, H129 1.09, H127 1.10, Al125 1.95", "C134": "H137 1.09, H136 1.10, H135 1.10, Ga14 2.10, Al125 2.32"}, "loewdin_charges_e": {"As4": -0.09, "Ga14": 0.24, "Al125": 0.98, "C126": -0.84, "C134": -0.75, "mean of all atoms": 0.03}, "gap_eV": {"r²SCAN+rVV10": 1.59, "HSE06-D3(BJ)": 2.03}, "dipole_e_Å": -0.61, "other_bonds_since_the_reactants": "Ga14–Al125 and Ga14–C134 formed"}, {"state": "the path's start", "is": "a minimum", "energy_eV": -0.73, "lengths_Å": {"Al125–As4": 4.59, "C126–As6": 3.48, "Al125–C126": 1.98, "As4–As6": 2.49}, "other_bonds_since_the_reactants": "As6–Al125 formed"}, {"state": "the saddle", "is": "a saddle", "energy_eV": 0.65, "lengths_Å": {"Al125–As4": 4.24, "C126–As6": 2.16, "Al125–C126": 2.4, "As4–As6": 3.26}, "angles_deg": {"C126–Al125–As4": 103, "As6–As4–Al125": 34, "Al125–C126–As6": 63, "As4–As6–C126": 159}, "imaginary_wavenumber_per_cm": 97, "bonded_neighbours_Å": {"As4": "Ga14 2.30, Ga13 2.40", "As6": "C126 2.16, Al125 2.38, Ga17 2.41, Ga16 2.52", "Al125": "C134 1.94, C130 1.94, C126 2.40, As6 2.38", "C126": "H128 1.09, H129 1.09, H127 1.11, As6 2.16, Al125 2.40"}, "loewdin_charges_e": {"As4": -0.3, "As6": 0.12, "Al125": 1.05, "C126": -0.64, "mean of all atoms": 0.03}, "gap_eV": {"r²SCAN+rVV10": 0.96, "HSE06-D3(BJ)": 1.36}, "dipole_e_Å": -0.37, "other_bonds_since_the_reactants": "As6–Al125 formed"}, {"state": "the path's end", "is": "a minimum", "energy_eV": -1.31, "lengths_Å": {"Al125–As4": 2.49, "C126–As6": 1.96, "Al125–C126": 3.7, "As4–As6": 4.1}, "bonded_neighbours_Å": {"As4": "Ga14 2.34, Ga13 2.44, Al125 2.49", "As6": "C126 1.96, Ga17 2.37, Ga16 2.47, Al125 2.56", "Al125": "C134 1.96, C130 1.97, As4 2.49, As6 2.56", "C126": "H128 1.09, H127 1.09, H129 1.09, As6 1.96"}, "loewdin_charges_e": {"As4": -0.23, "As6": 0.19, "Al125": 0.77, "C126": -0.59, "mean of all atoms": 0.03}, "gap_eV": {"r²SCAN+rVV10": 1.53, "HSE06-D3(BJ)": 1.99}, "dipole_e_Å": -0.78, "other_bonds_since_the_reactants": "As6–Al125 formed"}]}, "structures": {"about": "Positions in Å of the reacting groups and the atoms that hold them, with the vacuum along +z. The slab is periodic in its plane, so two bonded atoms may be printed a cell apart. The minima and saddles are r²SCAN+rVV10's.", "the path's start": "As4 8.02 6.69 15.61; As6 8.00 9.18 15.51; Ga13 6.07 6.18 14.09; Ga14 9.47 6.13 13.80; Ga16 6.02 9.79 14.09; Ga17 9.52 9.85 13.80; Al125 8.22 10.80 17.66; C126 6.53 11.77 17.32; H127 6.49 12.70 17.90; H128 6.42 12.07 16.26; H129 5.64 11.18 17.58; C130 9.88 11.67 17.05; H131 10.14 12.53 17.68; H132 10.75 11.00 17.07; H133 9.80 12.06 16.03; C134 8.31 9.55 19.17; H135 9.19 8.91 19.13; H136 8.35 10.09 20.12; H137 7.43 8.89 19.23", "the saddle": "As4 7.98 6.29 15.72; As6 7.94 9.55 15.52; Ga13 6.13 6.10 14.20; Ga14 9.40 6.01 13.93; Ga16 5.91 9.80 14.05; Ga17 9.60 9.88 13.81; Al125 8.39 9.95 17.83; C126 7.82 11.60 16.19; H127 8.40 11.96 17.06; H128 8.24 12.16 15.36; H129 6.77 11.87 16.34; C130 10.27 10.11 18.29; H131 10.42 10.75 19.16; H132 10.70 9.13 18.52; H133 10.86 10.53 17.46; C134 6.83 9.85 18.96; H135 6.66 8.82 19.28; H136 6.93 10.46 19.86; H137 5.93 10.17 18.44", "the path's end": "As4 7.96 5.59 15.67; As6 7.94 9.68 15.53; Ga13 6.08 6.08 14.19; Ga14 9.44 5.97 13.90; Ga16 5.96 9.86 14.07; Ga17 9.55 9.98 13.81; Al125 8.36 7.65 17.02; C126 7.91 11.30 16.64; H127 8.71 11.24 17.38; H128 8.05 12.19 16.03; H129 6.95 11.34 17.15; C130 10.28 7.82 17.41; H131 10.51 8.76 17.94; H132 10.63 7.01 18.05; H133 10.91 7.80 16.51; C134 7.01 7.87 18.42; H135 7.03 7.03 19.12; H136 7.18 8.78 19.01; H137 5.99 7.93 18.03"}, "notes_on_the_results": {"doubts": ["The path's start lies 0.45 eV above the adsorbed complex. No path up to it was converged, so a higher saddle may lie there. Or a much easier way may start from that complex."]}, "run_times": ["relaxations with the learned potential PET-MAD and D3(BJ) (124 atoms): 31 s on 8 vCPUs (AMD EPYC).", "search for the step's paths with the learned potential PET-MAD and D3(BJ) (137 atoms): 1,166 s on 16 vCPUs (Intel Xeon).", "r²SCAN+rVV10 relaxation in our DFT code, with the learned potential PET-MAD choosing the steps, 4 runs (124 to 137 atoms): 115 to 340 s each on 16 vCPUs (AMD EPYC, Intel Xeon).", "r²SCAN+rVV10 single point in our DFT code, with a search for lower electronic states, 7 runs (124 to 137 atoms): 234 to 754 s each on 16 vCPUs (AMD EPYC, Intel Xeon, Intel Xeon 6975P-C).", "r²SCAN+rVV10 relaxation of a molecule in our DFT code, with the learned potential PET-MAD choosing the steps (13 atoms): 23 s on 8 vCPUs (AMD EPYC).", "r²SCAN+rVV10 single point of a molecule in our DFT code, with a search for lower electronic states (13 atoms): 24 s on 8 vCPUs (AMD EPYC).", "r²SCAN+rVV10 search for saddles and their ends in our DFT code, with the learned potential PET-MAD choosing the steps (137 atoms): 2,671 s on 16 vCPUs (AMD EPYC).", "rev-vdW-DF2 single point of a molecule in our DFT code, with a search for lower electronic states (13 atoms): 16 s on 8 vCPUs (AMD EPYC).", "RPBE single point of a molecule in our DFT code, with a search for lower electronic states (13 atoms): 10 s on 8 vCPUs (AMD EPYC).", "HSE06-D3(BJ) single point of a molecule in our DFT code, with a search for lower electronic states (13 atoms): 24 s on 8 vCPUs (AMD EPYC).", "rev-vdW-DF2 single point in our DFT code, with a search for lower electronic states (124 atoms): 261 s on 16 vCPUs (AMD EPYC).", "RPBE single point in our DFT code, with a search for lower electronic states (124 atoms): 142 s on 16 vCPUs (AMD EPYC).", "a run of our DFT code that needed more memory, 2 runs (124 to 137 atoms): 432 to 530 s each on 16 vCPUs (AMD EPYC).", "HSE06-D3(BJ) single point in our DFT code, with a search for lower electronic states (124 atoms): 2,508 s on 32 vCPUs (Intel Xeon).", "rev-vdW-DF2 single points on 3 structures in our DFT code, with a search for lower electronic states (137 atoms): 1,431 s on 16 vCPUs (AMD EPYC 9755).", "RPBE single points on 3 structures in our DFT code, with a search for lower electronic states (137 atoms): 875 s on 16 vCPUs (Intel Xeon 6975P-C).", "HSE06-D3(BJ) single points on 3 structures in our DFT code, with a search for lower electronic states (137 atoms): 4,629 s on 32 vCPUs (Intel Xeon).", "r²SCAN+rVV10 force constants by finite differences in our DFT code, 4 runs (124 to 137 atoms): 1,491 to 5,715 s each on 16 vCPUs (AMD EPYC, Intel Xeon).", "r²SCAN+rVV10 force constants by finite differences in our DFT code (13 atoms): 209 s on 8 vCPUs (AMD EPYC)."]}